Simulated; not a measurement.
{"formula": "SrMoO4", "space_group": "I4_1/a", "property": "core-level shift in X-ray photoemission", "of": {"line": "Mo 3d", "reference": "molybdenum, in space group 229"}, "method": {"name": "r²SCAN without spin–orbit coupling, with a core electron taken out of one atom in a supercell of 96 atoms, and the valence electrons relaxed (ΔSCF). Our own script subtracts the reference crystal's result", "program": "VASP 6.6.1, with our DFT code and pydefect 0.10.1 for a charged supercell's images", "known_error": "In our tests on 16 lines of oxides with a gap, 11 shifts were 0.4 to 1.5 eV above the measured ones, by 1.1 on average, and the others, which were Ti's and those of the narrow-gap Bi₂O₂Se, were up to 0.8 below them."}, "notes": ["The hole leaves the supercell charged. The screening part includes a correction of +0.53 eV for its periodic images, with the electrons' permittivity of 3.5 that our DFT code gives in r²SCAN.", "Counted from the valence band's top, as the known error's measurements of such crystals are too, a shift tells as much of that top as of the atom's charge. Counted from the Fermi level, as most spectra are, the line would lie higher by up to that top's real distance from the conduction band. The top is r²SCAN's, whose error differs between kinds of state, so a small shift between two crystals with unlike tops may be the functional's.", "A positive shift is a higher binding energy than the reference's. The initial-state part is from the level's depth in the ground state, and the screening part is positive where the hole is screened less well than in the reference. Satellites, vibrations and surfaces are left out.", "The level's depth is from the crystal's own cell, and the screening part from two runs of the supercell with the same settings, with the hole and without. There the hole's atom is a species of its own, and the others may have softer PAW files.", "The reference was calculated at its measured structure.", "The remaining notes are on the crystal's structure and ground state.", "In a wide-gap oxide of Ti, V, Nb, Ta, Mo or W, the gap in r²SCAN is typically 0 to 15% below the measured edge of absorption, by our tests."], "caution": "The crystal's structure or ground state is in some doubt; see the notes after the results.", "values": {"binding_energy_from_the_valence_band_top_eV": 229.66, "binding_energy_shift_eV": 1.76, "initial_state_part_eV": -0.37, "screening_part_eV": 2.13, "counted_from": "the valence band's top", "reference_counted_from": "the Fermi level"}, "structure": {"origin_choice": 2, "cell": {"a": 5.411, "c": 11.984}, "sites": [["Sr", "4a", 0, 0.25, 0.125], ["Mo", "4b", 0, 0.25, 0.625], ["O", "16f", 0.1379, 0.0137, 0.7065]], "relaxed_in": "r²SCAN", "starting_structure": "a measured one from the Crystallography Open Database"}, "ground_state": {"method": "r²SCAN", "program": "our DFT code", "energy_above_hull_meV_per_atom": 0, "magnetic_order": "none"}, "notes_on_the_results": {"notes": ["The remaining notes are on the crystal's structure and ground state.", "Learned potentials relaxed some other structures of this formula and put them higher, and DFT didn't calculate them, so one may still be lower."]}, "run_times": {"this_property": ["Our DFT code, r²SCAN DFPT permittivity and Born charges with their ground state (12 atoms, 75 k-points, 75-point k-mesh for the density and further k-points of its own for the field's response): 7 s on 16 vCPUs (AMD EPYC).", "pydefect, image-charge correction: 1 s on 4 vCPUs (AMD EPYC).", "Its runs, timed or not, include those on its reference."]}}